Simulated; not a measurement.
{"formula": "In2GaVO6", "space_group": "R3", "property": "electric field gradients and quadrupole couplings", "method": {"name": "r²SCAN+U (U = 1 eV on V)", "program": "dft", "known_error": "In our tests on 74 crystals, none a known magnet or with a U, 83 quadrupole couplings lay typically 10% from the measured ones, but small ones can be far off, and in four salts with nearly degenerate d orbitals Fe's Mössbauer splittings were mostly 1.6 to 3 times too large."}, "notes": ["The gradients are for atoms at rest. Vzz is the tensor's principal value of largest size. A coupling is the size of eQVzz/h, for the isotope's tabulated quadrupole moment Q (Stone, IAEA, INDC(NDS)-0833, 2021). A site's number counts its element's sites in the structure's order.", "Spin–orbit coupling is left out, which can move the gradients at and beside In. In our tests it moved some heavy elements' by next to nothing, and Bi's in Bi₂Se₃ by over half.", "The gradients are those of the magnetic state, whose order, uneven filling of the orbitals or slight distortion can give a site a gradient or an asymmetry that the structure's symmetry forbids. Where it makes a site's atoms differ, the largest is given. An NQR line leaves out the hyperfine field of that order, which would split it.", "The remaining notes are on the crystal's structure and ground state.", "In our tests on oxides, the gap in r²SCAN with a U missed measured ones by 0.5 eV on average, and was about as often too wide as too narrow.", "r²SCAN+U can choose the wrong magnetic order, or give one to a crystal that really has none."], "caution": "The crystal's structure or ground state is in some doubt; see the notes after the results.", "structure": {"cell": {"a": 5.274, "c": 13.899}, "sites": [["In", "3a", 0, 0, 0], ["In", "3a", 0, 0, 0.4988], ["Ga", "3a", 0, 0, 0.2159], ["V", "3a", 0, 0, 0.7142], ["O", "9b", 0.0523, 0.7046, 0.2823], ["O", "9b", 0.0551, 0.3538, 0.7838]], "relaxed_in": "r²SCAN+U (U = 1 eV on V)", "starting_structure": "a calculated one from the Alexandria database"}, "values": {"sites": {"In1": {"Vzz_1e21_V_per_m2": 6.93, "asymmetry": 0.0, "isotope": "115In", "quadrupole_coupling_size_MHz": 129, "highest_NQR_line_MHz": 21.6}, "In2": {"Vzz_1e21_V_per_m2": 8.91, "asymmetry": 0.0, "isotope": "115In", "quadrupole_coupling_size_MHz": 166, "highest_NQR_line_MHz": 27.7}, "Ga": {"Vzz_1e21_V_per_m2": 1.47, "asymmetry": 0.0, "Vzz_axis": "along c", "isotope": "69Ga", "quadrupole_coupling_size_MHz": 6.09, "highest_NQR_line_MHz": 3.05}, "V": {"Vzz_1e21_V_per_m2": 8.43, "asymmetry": 0.01, "isotope": "51V", "quadrupole_coupling_size_MHz": 10.6, "highest_NQR_line_MHz": 2.27}, "O1": {"Vzz_1e21_V_per_m2": -4.64, "asymmetry": 0.66, "isotope": "17O", "quadrupole_coupling_size_MHz": 2.87, "highest_NQR_line_MHz": 0.804}, "O2": {"Vzz_1e21_V_per_m2": -3.45, "asymmetry": 0.37, "isotope": "17O", "quadrupole_coupling_size_MHz": 2.13, "highest_NQR_line_MHz": 0.623}}}, "ground_state": {"method": "r²SCAN+U", "program": "dft", "energy_above_hull_meV_per_atom": 51, "magnetic_order": "antiferromagnetic"}, "notes_on_the_results": {"notes": ["By Löwdin's projections, Ga's p orbital along the axis of Vzz holds 0.43 electrons, and the two across it 0.43 each on average. These counts move charge from anions to cations, so they compare only between sites with like neighbours, and to about 0.03 electron. In our tests an imbalance of under 0.2 electron followed the gradient poorly.", "The remaining notes are on the crystal's structure and ground state.", "The electrons with a U may settle in several states, and this is the lowest that a search found in this cell."]}, "run_times": {"this_property": ["r²SCAN+U single point with electric field gradients (20 atoms, 256 k-points, spin-polarised): 96 s on 16 vCPUs (AMD EPYC).", "r²SCAN+U single point (20 atoms, 256 k-points, spin-polarised): 2.2 min on 16 vCPUs (AMD EPYC).", "Together these used 60 vCPU-minutes."]}}